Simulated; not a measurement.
{"film": "amorphous Al₂SiO₅", "guest": "Pt", "charge": "0", "method": "Plane-wave PAW DFT in our DFT code, at Γ, in fixed periodic cells with one added atom of the guest. Many starts were proposed by a learned potential, and r²SCAN found every structure here, with a cutoff of 330 eV, coarse grids and a held total spin. Energies are single points at those structures, with a free spin and the program's search for lower electronic states, in r²SCAN, r²SCAN+rVV10 and PBEsol at 570 eV, and in HSE06 and DD-PBE0 at 510 eV. (The cutoffs are smooth, and the program's warnings quote their upper ends, 10% higher.) Another method may prefer another site, spin or path than r²SCAN's. DD-PBE0 is PBE0 with 1/ε∞ of exact exchange, here 0.39. A full shell with a wide gap was tested for a magnetic state only in r²SCAN. There is no spin–orbit coupling, and no thermal or zero-point term. A cell's highest filled and lowest empty Kohn–Sham levels are given where they lie at the guest, shifted for its images, which can put them outside the gap.", "cells": "The film is modelled by 6 periodic cells, with no surface, which were chosen from 8 for a low energy, a wide gap and few dangling bonds. First the learned potential PET-MAD-S 1.6 quenched them from the melt at a median rate of about 70 K/ps, with springs to keep hot anions from pairing. r²SCAN, in an earlier build of our DFT code, then aged each by keeping whichever of over 100 local disturbances lowered it, and r²SCAN+rVV10 relaxed it to zero stress. This record uses 2 of them.", "check_against_measurements": "This film and charge haven't been checked. In the method's main check, which it missed, singly charged ions' barriers in SiO₂ and As₂Se₃ were about a quarter too low. Six looser comparisons were from 56% too low to 31% too high, and four disputed or doubtful measurements were missed by factors of 2 to 9.", "known_errors": "Cells' barriers scatter by a median 21% of their mean. A missed chain leaves a barrier too high, and a missed site too low. Searched twice as hard from another seed, 11 barriers under 2.8 eV moved by a mean of 7% (37% at worst). Higher ones are usually too high: 11 moved by a mean of 12% (39% at worst), mostly downwards. The RPA, at r²SCAN's structures, differed from 113 full shells' barriers by a mean of 4%, and VASP's r²SCAN from 14 barriers by 1%. In cells four times as large, 9 barriers at charge +1 moved by a mean of 1.4%, and 3 other saddles weren't found again. Real films have rarer and deeper traps, and other defects, than a few small cells do.", "film_alone": {"atoms_in_a_cell": {"Al": 28, "O": 70, "Si": 14}, "density_g_per_cm3": 2.85, "r²SCAN_permittivity_at_Γ_as_a_median_of_three_cells": {"static": 6.53, "optical": 2.55}, "gap_at_Γ_eV": {"r²SCAN": 4.64, "r²SCAN+rVV10": 4.55, "PBEsol": 3.92, "HSE06": 5.75, "DD-PBE0": 7.94}}, "definitions": "A cell's barrier is the highest top on the lowest chain of hops found that takes the guest from its lowest site to a site at least 10 Å away, and counts from the lowest site. The search, in r²SCAN, pulled the guest from the low sites in many directions, ran elastic bands between some of them, converged the saddles that mattered, and relaxed to both sides of each. The other methods were run only at the first site and r²SCAN's one or two highest tops, so they can miss their own highest. It's that atom's own barrier, with no field and no other defect. The charge is the whole cell's, and the barrier has no correction for its images. The film's strain energy is that of its atoms as they stand, with the guest taken away, over the untouched film. Its lasting change compares the last site with the first, each emptied and relaxed. Two of the film's atoms count as bonded up to 0.33 Å over their covalent radii's sum, unless both are Si, Ge, B or P and they share two or more N, O or C neighbours. A bond is listed as broken or made only if their distance also changes by over 0.5 Å, and a metal's contacts with metals, Si or Ge aren't listed.", "this_charge's_mean_energy_over_the_stablest_at_mid-gap_eV": {"r²SCAN": 0.0, "HSE06": 0.0}, "mean_barrier_eV": {"r²SCAN": 2.57, "r²SCAN+rVV10": 2.56, "PBEsol": 2.41, "HSE06": 2.55, "DD-PBE0": 2.65}, "methods_spread_percent_of_r²SCAN's": 9, "methods_agree_on_the_cells'_order": true, "rates": {"about": "log₁₀ of the rate a second of such a move, from each method's mean barrier, with an assumed prefactor of 10¹³ a second, no field, and the film and the charge unchanged. An error of 0.2 eV is 1.5 powers of ten at 400 °C.", "100 °C": {"r²SCAN": -21.7, "r²SCAN+rVV10": -21.6, "PBEsol": -19.5, "HSE06": -21.4, "DD-PBE0": -22.8, "r²SCAN's_slowest_and_fastest_cells": [-22.6, -20.7]}, "400 °C": {"r²SCAN": -6.2, "r²SCAN+rVV10": -6.2, "PBEsol": -5.0, "HSE06": -6.1, "DD-PBE0": -6.8, "r²SCAN's_slowest_and_fastest_cells": [-6.7, -5.7]}}, "by_cell": {"cell 1": {"search": "5 paths that a learned potential proposed, 199 pulls and 14 bands met 124 sites and 34 converged saddles, in 7,878 force calls, of which the last 3,878 gained little or nothing.", "barrier_eV": {"r²SCAN": 2.5, "r²SCAN+rVV10": 2.5, "PBEsol": 2.37, "HSE06": 2.47, "DD-PBE0": 2.6}, "r²SCAN": {"lowest_site": {"film's_bonds_changed": "none", "neighbours_Å": "O 2.00, O 2.04, Al 2.65", "guest's_Bader_charge_e": -0.19, "cell's_moment_μB": 0, "highest_filled_level": {"over_the_film's_valence_edge_eV": 1.32, "share_on_the_guest": 0.8}, "film's_strain_energy_eV": 1.22, "atoms_within_3.6_Å_of_the_guest_xyz": "O 0.17 -0.53 -1.92; O 0.11 0.37 2.01; Al 1.31 -1.74 -1.30; Al -2.53 -0.23 0.73; O -2.22 1.44 1.10; O -1.89 -1.35 2.06; Si -0.77 -0.61 3.03; O 2.20 1.81 1.49; Si 1.12 1.58 2.64; O 2.35 2.05 -1.07; Si -0.62 -0.24 -3.29; O 2.38 -2.42 0.04; O -3.24 -0.88 -0.77; O 0.36 -3.25 -1.16; O 0.11 -3.10 1.69; O -1.92 0.62 -2.90"}, "highest_top": {"distance_from_the_lowest_site_Å": 7.5, "film's_bonds_changed_since_then": {"broken": {"Al–O": 1}}, "neighbours_Å": "O 2.03, O 2.39, Al 2.42, Al 2.58", "guest's_Bader_charge_e": -0.32, "cell's_moment_μB": 0, "highest_filled_level": {"over_the_film's_valence_edge_eV": 1.61, "share_on_the_guest": 0.73}, "lowest_empty_level": {"over_the_film's_valence_edge_eV": 3.91, "share_on_the_guest": 0.37}, "film's_strain_energy_eV": 1.54, "atoms_within_3.6_Å_of_the_guest_xyz": "O -1.46 -1.38 0.32; O 1.06 2.12 0.28; Al 0.83 1.21 1.92; Al -0.75 -1.47 1.97; Al 0.69 1.95 -1.54; O -1.05 2.13 -1.17; O 0.53 -0.36 2.73; O 2.24 0.73 -1.62; Si -2.21 -1.47 -1.14; O 0.09 0.73 -2.87; O -2.33 -0.19 -2.03; O 3.08 0.07 0.92; Al 1.49 -0.23 -2.93; O -0.72 2.02 2.60; O -2.92 1.72 0.72; Al -1.74 1.30 -2.78; O -1.33 -2.69 -1.86; Si 3.49 0.41 -0.58"}, "hops": [{"top_eV": 1.36, "neighbours_at_the_top_Å": "O 2.02, Al 2.39, O 2.50, O 2.53", "next_site_eV": 0.34, "neighbours_there_Å": "O 2.01, O 2.02", "guest_moves_Å": 1.9, "film's_largest_move_Å": 0.4}, {"top_eV": 2.38, "neighbours_at_the_top_Å": "O 2.06, O 2.36, Al 2.44, O 2.52, Al 2.81", "next_site_eV": 0.65, "neighbours_there_Å": "O 1.98, O 2.07, Si 2.19, O 2.59", "guest_moves_Å": 4.2, "film's_largest_move_Å": 1.0, "lesser_sites_passed": 4}, {"top_eV": 2.18, "neighbours_at_the_top_Å": "O 2.07, Si 2.25, O 2.40, O 2.46", "next_site_eV": 1.17, "neighbours_there_Å": "O 2.02, O 2.04, Si 2.34", "guest_moves_Å": 2.0, "film's_largest_move_Å": 1.0, "lesser_sites_passed": 1}, {"top_eV": 2.5, "neighbours_at_the_top_Å": "O 2.03, O 2.39, Al 2.42, Al 2.58", "next_site_eV": 1.12, "neighbours_there_Å": "O 2.05, O 2.13, Al 2.68, Al 2.85", "guest_moves_Å": 3.1, "film's_largest_move_Å": 0.5, "lesser_sites_passed": 2}, {"top_eV": 1.98, "neighbours_at_the_top_Å": "O 2.12, O 2.55, Al 2.60", "next_site_eV": 1.11, "neighbours_there_Å": "O 2.00, O 2.11, Al 2.45", "guest_moves_Å": 1.8, "film's_largest_move_Å": 0.8, "lesser_sites_passed": 1}, {"top_eV": 1.74, "neighbours_at_the_top_Å": "O 2.06, O 2.46, Al 2.56", "next_site_eV": 1.08, "neighbours_there_Å": "O 1.99, O 2.22, Al 2.67", "guest_moves_Å": 1.6, "film's_largest_move_Å": 1.0, "lesser_sites_passed": 3}], "film's_bonds_changed_at_the_end": {"broken": {"Al–O": 2}, "made": {"Al–O": 1}}, "lasting_change_in_the_film_eV": 0.0}}, "cell 2": {"search": "4 paths that a learned potential proposed, 399 pulls and 11 bands met 150 sites and 40 converged saddles, in 11,598 force calls, of which the last 3,899 gained little or nothing.", "barrier_eV": {"r²SCAN": 2.64, "r²SCAN+rVV10": 2.62, "PBEsol": 2.45, "HSE06": 2.63, "DD-PBE0": 2.71}, "r²SCAN": {"lowest_site": {"film's_bonds_changed": "none", "neighbours_Å": "O 2.02, O 2.11, Al 2.62", "guest's_Bader_charge_e": -0.32, "cell's_moment_μB": 0, "highest_filled_level": {"over_the_film's_valence_edge_eV": 1.43, "share_on_the_guest": 0.71}, "film's_strain_energy_eV": 0.97, "atoms_within_3.6_Å_of_the_guest_xyz": "O -1.49 -1.16 -0.73; O 1.32 1.15 1.19; Al -0.26 1.86 1.71; Al 1.10 -2.09 1.13; Al -2.61 0.07 -0.11; O 2.65 -1.05 0.63; O 0.32 -2.98 -0.18; Si 2.68 0.32 1.57; O -0.11 -2.12 2.31; O -1.60 0.98 2.53; O -0.69 3.16 0.51; Al -0.11 3.04 -1.22; O -2.78 1.79 -0.01; O 1.57 2.85 -0.94; Al -1.70 -2.92 -0.61; O 1.12 -2.10 -2.61"}, "highest_top": {"distance_from_the_lowest_site_Å": 8.3, "film's_bonds_changed_since_then": "none", "neighbours_Å": "O 2.09, Si 2.31, O 2.51, O 2.59, O 2.60", "guest's_Bader_charge_e": -0.19, "cell's_moment_μB": 0, "highest_filled_level": {"over_the_film's_valence_edge_eV": 1.61, "share_on_the_guest": 0.76}, "lowest_empty_level": {"over_the_film's_valence_edge_eV": 3.51, "share_on_the_guest": 0.43}, "film's_strain_energy_eV": 2.55, "atoms_within_3.6_Å_of_the_guest_xyz": "O -1.49 -1.31 -0.66; Si -0.85 0.64 2.04; O 0.24 2.36 -0.84; O 0.72 0.24 2.48; O 1.71 -1.55 -1.20; O -0.94 2.23 1.70; Si -1.60 -1.09 -2.28; O -2.49 0.13 1.68; Al -2.53 -1.45 0.86; Si -0.19 3.09 0.57; Al 3.04 -0.65 -0.51; O -0.23 -0.83 -3.08; Al 1.88 -1.04 2.40; O 3.05 -0.41 1.24; Si 1.09 -3.02 -1.18; O 0.51 -3.49 0.24"}, "hops": [{"top_eV": 2.01, "neighbours_at_the_top_Å": "O 1.99, Al 2.28, O 2.55", "next_site_eV": 0.95, "neighbours_there_Å": "O 2.04, O 2.05, Al 2.30", "guest_moves_Å": 4.1, "film's_largest_move_Å": 0.3, "lesser_sites_passed": 2}, {"top_eV": 2.27, "neighbours_at_the_top_Å": "O 1.99, O 2.25, O 2.40, Al 2.41", "next_site_eV": 0.97, "neighbours_there_Å": "O 2.04, O 2.06, Si 2.20", "guest_moves_Å": 5.5, "film's_largest_move_Å": 0.8, "lesser_sites_passed": 6}, {"top_eV": 2.41, "neighbours_at_the_top_Å": "O 2.09, Si 2.26, O 2.41, O 2.53", "next_site_eV": 0.65, "neighbours_there_Å": "O 2.07, O 2.11, Al 2.32", "guest_moves_Å": 5.7, "film's_largest_move_Å": 1.0, "lesser_sites_passed": 4}, {"top_eV": 2.61, "neighbours_at_the_top_Å": "O 2.10, O 2.26, Al 2.37, O 2.37, Si 2.54, Al 2.94", "next_site_eV": 1.61, "neighbours_there_Å": "O 2.02, O 2.06, Si 2.22, O 2.49", "guest_moves_Å": 6.2, "film's_largest_move_Å": 1.3, "lesser_sites_passed": 5}, {"top_eV": 2.64, "neighbours_at_the_top_Å": "O 2.09, Si 2.31, O 2.51, O 2.59, O 2.60", "next_site_eV": 1.32, "neighbours_there_Å": "O 2.05, O 2.08, Si 2.37, Si 2.88", "guest_moves_Å": 1.8, "film's_largest_move_Å": 1.0}, {"top_eV": 2.48, "neighbours_at_the_top_Å": "O 2.05, Si 2.34, O 2.52, O 2.53, Al 2.64", "next_site_eV": 0.95, "neighbours_there_Å": "O 2.04, O 2.05, Al 2.30", "guest_moves_Å": 4.5, "film's_largest_move_Å": 0.6, "lesser_sites_passed": 4}], "film's_bonds_changed_at_the_end": "none", "lasting_change_in_the_film_eV": 0.0}}}, "run_times": ["further relaxations at one charge, in r²SCAN at the searches' cutoff, in our DFT code, 2 runs (113 atoms): 87 to 104 s each on one H100.", "a stretch of the search for hops, in r²SCAN at the searches' cutoff, in our DFT code, 4 runs (113 atoms): 345 to 866 s each on one H100.", "searches for saddles and their ends with a learned potential, and not DFT, 4 runs (113 atoms): 213 to 714 s each on one shared H100.", "saddles from proposed paths, in r²SCAN at the searches' cutoff, in our DFT code, 2 runs (113 atoms): 67 to 116 s each on one H100.", "bands that could complete a lower chain, in r²SCAN at the searches' cutoff, in our DFT code, 2 runs (113 atoms): 33 to 65 s each on one H100.", "single points in r²SCAN, with the search for lower states, in our DFT code, 6 runs (112 to 113 atoms): 136 to 678 s each on 8 vCPUs (AMD EPYC 9755).", "single points in r²SCAN, then r²SCAN+rVV10, then PBEsol, with the search for lower states, in our DFT code, 6 runs (113 atoms): 183 to 403 s each on 8 vCPUs (AMD EPYC 9755).", "single points in HSE06, then DD-PBE0, with the search for lower states, in our DFT code, 6 runs (113 atoms): 27 to 45 s each on one H100.", "relaxations of the film with the guest taken out, in r²SCAN at the searches' cutoff, in our DFT code, 2 runs (112 atoms): 175 to 239 s each on 4 vCPUs (AMD EPYC 9755)."]}